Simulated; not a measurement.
{"film": "organosilicate glass (SiCOH) with CH₂ as a quarter of its bridges", "gas": "H₂O", "bond": "Si–O", "reaction": "Si–O + H₂O → Si–OH + H–O", "method": "Plane-wave PAW DFT in VASP 6.6.1, at Γ, in fixed periodic cells with one molecule and no spin. The learned potential PET-MAD, with D3(BJ), proposed paths from each bond's roomiest sides, chose the bonds that DFT repeats, and chose the optimiser's steps. r²SCAN+rVV10 converged every minimum and saddle on its own forces at 400 eV, and relaxed down both sides of each saddle. Vibrations, and the energies that an outcome or a doubt quotes, are also at those settings. The other energies are single points at those structures, at 600 eV and with harder PAW datasets for most non-metals, in r²SCAN+rVV10, r²SCAN, rev-vdW-DF2 and PBE0-D3(BJ), of which the last three may prefer other structures. The top and the products were also tried as a triplet and with opposed spins, in r²SCAN+rVV10.", "cells": "The film is modelled by 5 periodic cells, with no surface, which were chosen from 12 for a low energy and a wide gap. Each was built from chosen groups, with no dangling bond, by Wooten, Winer and Weaire's bond switching on our own rough springs, at a chosen 1.75 g/cm³, so its chemistry is assumed, and a deposited film has more defects. The learned potential PET-MAD-S 1.6 then relaxed each, with or without a brief anneal, and kept whichever of 50 or more local disturbances lowered it, and r²SCAN+rVV10 relaxed it to zero stress. This record uses 3 of them, with their atoms relaxed again in VASP.", "atoms_in_a_cell": {"Si": 32, "C": 16, "O": 48, "H": 32}, "check_against_measurements": "These reactions missed our check against the literature, which is thin, and covers only H₂O and H₂ at Si–O, Ge–O, Si–Si and Si–N. With zero-point energies, r²SCAN+rVV10's lowest energies of reaction were 0.5 to 1.6 eV under four measured enthalpies, in silica, a sodium silicate and amorphous silicon, with one sign right. That mean error of 1.1 eV, or 530% of their size, misses both our first mark of 35% and the looser 0.3 eV that replaced it. Looking afterwards, we found each measured value between our lowest and typical ones, so these quickly made cells' most strained bonds are probably weaker than those that such measurements see. Only two of three measured orders were right, as H₂ came out harder to free from silicon than from its nitride. Two barriers met their mark of 25% on average, which says little: H₂'s release from silicon was 36% too high, and SiO₂'s typical barrier for H₂O matched a value that a model only extrapolates from the growth of cracks.", "known_errors": "In 14 such reactions of small molecules, all four functionals put the top too low against CCSD(T), by 0.16 to 0.23 eV on average (12 to 18%). So their agreement doesn't bound the error, and a rate may be 10³ to 10⁴ times too high at 25 °C, though tunnelling would raise the true one. Their energies of reaction were 0.03 to 0.05 eV off (4 to 8%). At 26 bonds in films, none of them a sulphide or selenide, our second DFT code agreed in r²SCAN+rVV10 to about 0.01 eV (1 to 2%). So did a 2×2×2 mesh, but for In₂O₃ and silicon's Si–Si, where it was 0.05 to 0.08 eV higher (3 to 13%). The search can miss the molecule's lowest pose near a bond, which leaves a barrier too low. The rest is by the learned potential. In a cell twice as wide, tops moved by 0.05 eV on average (3%) and products by 0.08 eV (13%), mostly down. The choice of random bonds leaves a typical value unsure by about 0.2 eV (11% of a top, and 27% of an energy of reaction), and a lowest value depends on these cells' few most strained bonds. In eight cases of silicon's compounds with no metal, a search with twice the effort moved no lowest or median top or energy of reaction by over 0.07 eV (7% of their mean size).", "definitions": "The molecule H–Y splits across one of the film's bonds M–X, to give M–Y and X–H. Here M is Si, X is O, and Y is the molecule's O. Energies over the free gas include the strain of making room in a cell of fixed volume, which a surface would spare, and which can outweigh the bonds' own energies in a dense film or for a large molecule. The molecule reacts alone, inside the film. A second molecule, a surface, a charge or a radical can lower the barrier greatly. Other reactions, as where H goes to an atom that isn't bonded to M, weren't searched, and may be easier or end lower. These products too may lie lower once they have moved further apart. The top is the path's highest saddle, and the barrier counts from the lowest minimum found before it, which is usually the intact molecule near the bond or bound to M. Its way through the film to that minimum isn't included, and may be the slower step. The potential also proposed other forms of the molecule and of the products near the path's two ends, and the ways between those and the path weren't followed. The energy of reaction is that of the products' lowest form found. Where the film relaxed lower once the gas was taken away, energies count from that. Rates are for one bond, by harmonic transition-state theory, with no tunnelling or back reaction. Only the molecule, M, X and X's own H vibrate, none more softly than 60 cm⁻¹. A prefactor goes with the barrier as given, and so holds the zero-point term. The rate at 1 bar is the rate once there times the chance that a molecule is there, in equilibrium with an ideal gas, and free energies have each gas at 1 bar. The film needn't last at these temperatures.", "search": "The cells have 288 such bonds. The potential searched 24 at random, and 24 more whose tops or products were their cell's lowest in a quicker look at the rest. At the random ones it found a saddle at 24. Those counts aren't DFT's.", "summary_eV": {"the lowest top over the free gas": {"r²SCAN+rVV10": 0.74, "r²SCAN": 0.94, "rev-vdW-DF2": 0.76, "PBE0-D3(BJ)": 0.82}, "the barrier at the bond with the lowest top": {"r²SCAN+rVV10": 1.27, "r²SCAN": 1.3, "rev-vdW-DF2": 1.26, "PBE0-D3(BJ)": 1.32}, "the lowest energy of reaction": {"r²SCAN+rVV10": -0.44, "r²SCAN": -0.26, "rev-vdW-DF2": -0.42, "PBE0-D3(BJ)": -0.34}, "a typical top over the free gas": {"r²SCAN+rVV10": 1.41, "r²SCAN": 1.59, "rev-vdW-DF2": 1.36, "PBE0-D3(BJ)": 1.51, "note": "It's over 3 bonds."}, "a typical barrier": {"r²SCAN+rVV10": 1.93, "r²SCAN": 1.96, "rev-vdW-DF2": 1.84, "PBE0-D3(BJ)": 1.99, "note": "It's over 3 bonds."}, "a typical energy of reaction": {"r²SCAN+rVV10": 0.73, "r²SCAN": 0.93, "rev-vdW-DF2": 0.78, "PBE0-D3(BJ)": 0.83, "note": "It's over 3 bonds."}}, "methods_agree_on": {"the sign of the lowest energy of reaction": true, "the sign of a typical energy of reaction": true, "the order of the bonds' tops": true, "the order of their energies of reaction": true}, "bonds": [{"cell": 1, "atoms_M_and_X": [7, 83], "chosen_for": "being typical", "outcome": "The path has one saddle. The barrier counts from another minimum of the molecule's, which lies 0.05 eV under the path's start. With the rest of the film held, the reacting atoms have no unstable vibration at the top, so their softest stands in for it, and any rate is rougher. The products' lowest form is 0.11 eV under the path's own end.", "over_the_free_gas_and_the_bare_film_eV": {"before the top": {"r²SCAN+rVV10": -0.55, "r²SCAN": -0.39, "rev-vdW-DF2": -0.52, "PBE0-D3(BJ)": -0.5}, "top": {"r²SCAN+rVV10": 1.42, "r²SCAN": 1.6, "rev-vdW-DF2": 1.36, "PBE0-D3(BJ)": 1.5}, "products": {"r²SCAN+rVV10": 0.81, "r²SCAN": 1.01, "rev-vdW-DF2": 0.88, "PBE0-D3(BJ)": 0.88}}, "barrier_eV": {"r²SCAN+rVV10": 1.97, "r²SCAN": 1.99, "rev-vdW-DF2": 1.87, "PBE0-D3(BJ)": 2.01}, "r²SCAN+rVV10": {"zero-point_energies_to_add_eV": {"before the top": 0.08, "top": 0.07, "products": 0.11}, "bare_film": {"M's_neighbours_Å": "O 1.63, O 1.65, C 1.85, C 1.87", "X's_neighbours_Å": "Si 1.62, Si 1.63", "angles_at_X_from_M_degrees": [145], "distances_Å": {"M–X": 1.63}, "Bader_charges": {"M": 3.04, "X": -1.64}, "gap_at_Γ_eV": {"r²SCAN+rVV10": 5.5, "PBE0-D3(BJ)": 7.17}}, "before the top": {"distances_Å": {"M–X": 1.63, "M–Y": 4.06, "Y–H": 0.97, "X–H": 4.73}, "Bader_charges": {"M": 3.04, "X": -1.64, "Y": -1.25, "H": 0.61}, "Y's_neighbours_Å": "H 0.97, H 0.97", "gap_at_Γ_eV": {"r²SCAN+rVV10": 5.54, "PBE0-D3(BJ)": 7.24}}, "top": {"distances_Å": {"M–X": 2.13, "M–Y": 1.77, "Y–H": 1.69, "X–H": 1.0}, "Bader_charges": {"M": 3.0, "X": -1.49, "Y": -1.39, "H": 0.65}, "gap_at_Γ_eV": {"r²SCAN+rVV10": 5.25, "PBE0-D3(BJ)": 6.98}}, "products": {"distances_Å": {"M–X": 3.07, "M–Y": 1.63, "Y–H": 2.68, "X–H": 0.98}, "Bader_charges": {"M": 3.01, "X": -1.48, "Y": -1.46, "H": 0.66}, "Y's_neighbours_Å": "H 0.97, Si 1.63", "gap_at_Γ_eV": {"r²SCAN+rVV10": 5.59, "PBE0-D3(BJ)": 7.29}}, "atoms_about_M_at_the_top_Å": "Si(M) 0.00 0.00 0.00; O -0.70 -1.52 -0.46; O(Y) 0.22 1.45 0.99; C -0.71 0.99 -1.40; C 1.79 -0.56 0.13; O(X) -1.40 -0.16 1.60; H(H) -1.20 0.82 1.65; H 0.83 1.31 1.73; H 2.41 0.21 -0.35; H -0.37 0.56 -2.35; H 2.09 -0.54 1.19; H -0.38 2.04 -1.35; Si -0.41 -2.34 -1.82; Si -1.35 -0.77 3.16; O 0.14 -0.46 3.76; O -1.52 -2.37 3.05; H -4.15 0.26 1.90; H -2.87 1.06 3.66; C -2.67 0.09 4.14", "rates": {"25 °C": {"log10_prefactor_per_s": 11.6, "log10_rate_once_there_per_s": -21.7, "log10_rate_at_1_bar_per_s": -21.7, "its_range_over_the_methods": [-23.2, -20.2], "free_energy_of_reaction_eV": 1.37}, "400 °C": {"log10_prefactor_per_s": 11.3, "log10_rate_once_there_per_s": -3.5, "log10_rate_at_1_bar_per_s": -6.4, "its_range_over_the_methods": [-7.7, -5.9], "free_energy_of_reaction_eV": 1.97}, "900 °C": {"log10_prefactor_per_s": 11.2, "log10_rate_once_there_per_s": 2.7, "log10_rate_at_1_bar_per_s": -1.5, "its_range_over_the_methods": [-2.2, -1.2], "free_energy_of_reaction_eV": 2.74}}}}, {"cell": 2, "atoms_M_and_X": [2, 94], "chosen_for": "a low top", "outcome": "The path has one saddle. The products' lowest form is 0.24 eV under the path's own end.", "over_the_free_gas_and_the_bare_film_eV": {"before the top": {"r²SCAN+rVV10": -0.52, "r²SCAN": -0.37, "rev-vdW-DF2": -0.5, "PBE0-D3(BJ)": -0.51}, "top": {"r²SCAN+rVV10": 0.84, "r²SCAN": 1.02, "rev-vdW-DF2": 0.77, "PBE0-D3(BJ)": 0.94}, "products": {"r²SCAN+rVV10": 0.02, "r²SCAN": 0.18, "rev-vdW-DF2": 0.01, "PBE0-D3(BJ)": 0.03}}, "barrier_eV": {"r²SCAN+rVV10": 1.35, "r²SCAN": 1.39, "rev-vdW-DF2": 1.27, "PBE0-D3(BJ)": 1.45}, "r²SCAN+rVV10": {"zero-point_energies_to_add_eV": {"before the top": 0.06, "top": -0.01, "products": 0.1}, "top's_imaginary_wavenumber_with_the_rest_of_the_film_held_per_cm": 876, "bare_film": {"M's_neighbours_Å": "O 1.59, O 1.61, O 1.62, O 1.63", "X's_neighbours_Å": "Si 1.63, Si 1.63", "angles_at_X_from_M_degrees": [134], "distances_Å": {"M–X": 1.63}, "Bader_charges": {"M": 3.27, "X": -1.63}, "gap_at_Γ_eV": {"r²SCAN+rVV10": 5.43, "PBE0-D3(BJ)": 7.13}}, "before the top": {"distances_Å": {"M–X": 1.63, "M–Y": 4.08, "Y–H": 0.97, "X–H": 2.73}, "Bader_charges": {"M": 3.27, "X": -1.64, "Y": -1.23, "H": 0.6}, "Y's_neighbours_Å": "H 0.97, H 0.97", "gap_at_Γ_eV": {"r²SCAN+rVV10": 5.43, "PBE0-D3(BJ)": 7.15}}, "top": {"distances_Å": {"M–X": 1.91, "M–Y": 1.78, "Y–H": 1.16, "X–H": 1.24}, "Bader_charges": {"M": 3.26, "X": -1.55, "Y": -1.42, "H": 0.66}, "gap_at_Γ_eV": {"r²SCAN+rVV10": 5.33, "PBE0-D3(BJ)": 7.03}}, "products": {"distances_Å": {"M–X": 3.74, "M–Y": 1.64, "Y–H": 1.6, "X–H": 0.98}, "Bader_charges": {"M": 3.25, "X": -1.52, "Y": -1.45, "H": 0.69}, "Y's_neighbours_Å": "H 0.97, Si 1.64", "gap_at_Γ_eV": {"r²SCAN+rVV10": 5.3, "PBE0-D3(BJ)": 7.0}}, "atoms_about_M_at_the_top_Å": "Si(M) 0.00 0.00 0.00; O -0.92 -0.84 -1.05; O -0.44 1.59 -0.06; O 1.43 0.19 -0.84; O(Y) 0.79 -1.13 1.13; O(X) -1.12 -0.27 1.52; H(H) -0.21 -1.10 1.72; H 1.44 -1.80 0.83; Si 0.46 2.87 -0.54; Si -2.30 -0.59 -1.82; Si 2.98 -0.23 -0.61; H 2.90 0.83 1.56; Si -2.37 0.19 2.44; O 2.99 -1.86 -0.23; O -3.60 0.60 1.50; O -1.99 1.49 3.34; O -2.77 -1.07 3.38", "rates": {"25 °C": {"log10_prefactor_per_s": 12.5, "log10_rate_once_there_per_s": -10.4, "log10_rate_at_1_bar_per_s": -10.4, "its_range_over_the_methods": [-12.0, -9.0], "free_energy_of_reaction_eV": 0.56}, "400 °C": {"log10_prefactor_per_s": 11.5, "log10_rate_once_there_per_s": 1.3, "log10_rate_at_1_bar_per_s": -1.1, "its_range_over_the_methods": [-2.5, -0.7], "free_energy_of_reaction_eV": 1.16}, "900 °C": {"log10_prefactor_per_s": 11.1, "log10_rate_once_there_per_s": 5.3, "log10_rate_at_1_bar_per_s": 1.6, "its_range_over_the_methods": [0.8, 1.9], "free_energy_of_reaction_eV": 1.92}}}}, {"cell": 2, "atoms_M_and_X": [19, 74], "chosen_for": "a low top", "outcome": "The path has 2 saddles. The barrier counts from another minimum of the molecule's, which lies 0.04 eV under the path's start. With the rest of the film held, the reacting atoms have no unstable vibration at the top, so their softest stands in for it, and any rate is rougher.", "over_the_free_gas_and_the_bare_film_eV": {"before the top": {"r²SCAN+rVV10": -0.53, "r²SCAN": -0.36, "rev-vdW-DF2": -0.5, "PBE0-D3(BJ)": -0.49}, "top": {"r²SCAN+rVV10": 0.74, "r²SCAN": 0.94, "rev-vdW-DF2": 0.76, "PBE0-D3(BJ)": 0.82}, "products": {"r²SCAN+rVV10": -0.27, "r²SCAN": -0.09, "rev-vdW-DF2": -0.15, "PBE0-D3(BJ)": -0.24}}, "barrier_eV": {"r²SCAN+rVV10": 1.27, "r²SCAN": 1.3, "rev-vdW-DF2": 1.26, "PBE0-D3(BJ)": 1.32}, "r²SCAN+rVV10": {"zero-point_energies_to_add_eV": {"before the top": 0.07, "top": 0.07, "products": 0.12}, "each_step's_start,_saddle_and_end_over_the_path's_start,_at_the_search's_settings,_eV": [[0.0, 1.21, 1.18], [1.18, 1.22, 0.24]], "bare_film": {"M's_neighbours_Å": "O 1.62, O 1.63, O 1.64, C 1.87", "X's_neighbours_Å": "Si 1.63, Si 1.65", "angles_at_X_from_M_degrees": [138], "distances_Å": {"M–X": 1.63}, "Bader_charges": {"M": 3.14, "X": -1.64}, "gap_at_Γ_eV": {"r²SCAN+rVV10": 5.43, "PBE0-D3(BJ)": 7.13}}, "before the top": {"distances_Å": {"M–X": 1.64, "M–Y": 4.11, "Y–H": 0.97, "X–H": 2.22}, "Bader_charges": {"M": 3.14, "X": -1.64, "Y": -1.24, "H": 0.61}, "Y's_neighbours_Å": "H 0.97, H 0.97", "gap_at_Γ_eV": {"r²SCAN+rVV10": 5.4, "PBE0-D3(BJ)": 7.12}}, "top": {"distances_Å": {"M–X": 2.26, "M–Y": 1.71, "Y–H": 1.78, "X–H": 0.98}, "Bader_charges": {"M": 3.12, "X": -1.48, "Y": -1.43, "H": 0.66}, "gap_at_Γ_eV": {"r²SCAN+rVV10": 5.41, "PBE0-D3(BJ)": 7.11}}, "products": {"distances_Å": {"M–X": 3.61, "M–Y": 1.63, "Y–H": 1.6, "X–H": 0.98}, "Bader_charges": {"M": 3.14, "X": -1.5, "Y": -1.48, "H": 0.67}, "Y's_neighbours_Å": "H 0.98, Si 1.63", "gap_at_Γ_eV": {"r²SCAN+rVV10": 5.39, "PBE0-D3(BJ)": 7.09}}, "atoms_about_M_at_the_top_Å": "Si(M) 0.00 0.00 0.00; O -0.30 -0.83 -1.40; O 1.38 0.77 -0.54; O(Y) -0.72 -1.14 1.04; C -1.13 1.46 0.28; O(X) 1.48 -0.62 1.59; H -1.11 -1.91 0.60; H(H) 0.78 -1.17 2.00; H -1.35 1.57 1.35; H -0.67 2.38 -0.08; H 1.84 -2.20 -0.74; Si -2.71 1.11 -0.60; Si -1.56 -0.81 -2.42; H 1.01 -3.17 0.49; H 3.57 0.99 0.53; Si 2.85 -0.21 2.43; C 4.09 0.26 1.16; O 2.43 1.01 3.40; O 3.28 -1.46 3.39", "rates": {"25 °C": {"log10_prefactor_per_s": 11.2, "log10_rate_once_there_per_s": -10.2, "log10_rate_at_1_bar_per_s": -10.2, "its_range_over_the_methods": [-12.0, -10.1], "free_energy_of_reaction_eV": 0.29}, "400 °C": {"log10_prefactor_per_s": 11.0, "log10_rate_once_there_per_s": 1.6, "log10_rate_at_1_bar_per_s": -1.2, "its_range_over_the_methods": [-2.7, -1.2], "free_energy_of_reaction_eV": 0.91}, "900 °C": {"log10_prefactor_per_s": 11.0, "log10_rate_once_there_per_s": 5.5, "log10_rate_at_1_bar_per_s": 1.6, "its_range_over_the_methods": [0.7, 1.6], "free_energy_of_reaction_eV": 1.7}}}}, {"cell": 3, "atoms_M_and_X": [8, 95], "chosen_for": "being typical", "outcome": "The path has 2 saddles. With the rest of the film held, the reacting atoms have no unstable vibration at the top, so their softest stands in for it, and any rate is rougher. The products' lowest form is 0.19 eV under the path's own end.", "over_the_free_gas_and_the_bare_film_eV": {"before the top": {"r²SCAN+rVV10": -0.59, "r²SCAN": -0.43, "rev-vdW-DF2": -0.52, "PBE0-D3(BJ)": -0.55}, "top": {"r²SCAN+rVV10": 1.36, "r²SCAN": 1.55, "rev-vdW-DF2": 1.32, "PBE0-D3(BJ)": 1.47}, "products": {"r²SCAN+rVV10": 0.82, "r²SCAN": 1.01, "rev-vdW-DF2": 0.78, "PBE0-D3(BJ)": 0.93}}, "barrier_eV": {"r²SCAN+rVV10": 1.95, "r²SCAN": 1.98, "rev-vdW-DF2": 1.84, "PBE0-D3(BJ)": 2.01}, "r²SCAN+rVV10": {"zero-point_energies_to_add_eV": {"before the top": 0.1, "top": 0.07, "products": 0.09}, "each_step's_start,_saddle_and_end_over_the_path's_start,_at_the_search's_settings,_eV": [[0.0, 1.92, 1.9], [1.9, 1.95, 1.58]], "bare_film": {"M's_neighbours_Å": "O 1.63, O 1.64, C 1.87, C 1.88", "X's_neighbours_Å": "Si 1.63, Si 1.64", "angles_at_X_from_M_degrees": [131], "distances_Å": {"M–X": 1.64}, "Bader_charges": {"M": 3.03, "X": -1.64}, "gap_at_Γ_eV": {"r²SCAN+rVV10": 5.35, "PBE0-D3(BJ)": 7.01}}, "before the top": {"distances_Å": {"M–X": 1.64, "M–Y": 5.32, "Y–H": 0.97, "X–H": 5.92}, "Bader_charges": {"M": 3.03, "X": -1.64, "Y": -1.29, "H": 0.63}, "Y's_neighbours_Å": "H 0.97, H 0.97", "gap_at_Γ_eV": {"r²SCAN+rVV10": 5.35, "PBE0-D3(BJ)": 7.03}}, "top": {"distances_Å": {"M–X": 2.24, "M–Y": 1.73, "Y–H": 2.22, "X–H": 0.97}, "Bader_charges": {"M": 3.02, "X": -1.45, "Y": -1.42, "H": 0.66}, "gap_at_Γ_eV": {"r²SCAN+rVV10": 5.18, "PBE0-D3(BJ)": 6.89}}, "products": {"distances_Å": {"M–X": 3.08, "M–Y": 1.65, "Y–H": 3.39, "X–H": 0.97}, "Bader_charges": {"M": 3.02, "X": -1.45, "Y": -1.47, "H": 0.64}, "Y's_neighbours_Å": "H 0.97, Si 1.65", "gap_at_Γ_eV": {"r²SCAN+rVV10": 5.28, "PBE0-D3(BJ)": 6.97}}, "atoms_about_M_at_the_top_Å": "Si(M) 0.00 0.00 0.00; O -1.58 0.41 0.38; O(Y) 1.06 -1.16 -0.73; C 0.63 -0.09 1.77; C 0.54 1.41 -1.15; O(X) -1.24 -1.70 -0.77; H 1.93 -0.78 -0.91; H 1.69 0.21 1.78; H 0.08 0.61 2.39; H 1.62 1.33 -1.32; H 0.37 2.39 -0.69; H(H) -0.86 -1.79 -1.66; O -1.47 0.32 -2.97; Si -1.17 -3.11 0.11; C 0.19 -3.17 1.36; H 1.12 -3.32 0.80; H 2.12 -1.99 -3.05; O -2.58 -3.23 0.87; O -1.03 -4.27 -1.04", "rates": {"25 °C": {"log10_prefactor_per_s": 12.5, "log10_rate_once_there_per_s": -20.5, "log10_rate_at_1_bar_per_s": -20.5, "its_range_over_the_methods": [-22.2, -18.9], "free_energy_of_reaction_eV": 1.36}, "400 °C": {"log10_prefactor_per_s": 12.2, "log10_rate_once_there_per_s": -2.4, "log10_rate_at_1_bar_per_s": -5.7, "its_range_over_the_methods": [-7.1, -5.4], "free_energy_of_reaction_eV": 1.96}, "900 °C": {"log10_prefactor_per_s": 12.2, "log10_rate_once_there_per_s": 3.8, "log10_rate_at_1_bar_per_s": -0.9, "its_range_over_the_methods": [-1.7, -0.7], "free_energy_of_reaction_eV": 2.71}}}}, {"cell": 3, "atoms_M_and_X": [18, 80], "chosen_for": "low products", "outcome": "The path has one saddle. The products' lowest form is 0.21 eV under the path's own end.", "over_the_free_gas_and_the_bare_film_eV": {"before the top": {"r²SCAN+rVV10": -0.44, "r²SCAN": -0.24, "rev-vdW-DF2": -0.3, "PBE0-D3(BJ)": -0.3}, "top": {"r²SCAN+rVV10": 0.88, "r²SCAN": 1.08, "rev-vdW-DF2": 0.82, "PBE0-D3(BJ)": 1.03}, "products": {"r²SCAN+rVV10": -0.44, "r²SCAN": -0.26, "rev-vdW-DF2": -0.42, "PBE0-D3(BJ)": -0.34}}, "barrier_eV": {"r²SCAN+rVV10": 1.32, "r²SCAN": 1.32, "rev-vdW-DF2": 1.12, "PBE0-D3(BJ)": 1.32}, "r²SCAN+rVV10": {"zero-point_energies_to_add_eV": {"before the top": 0.09, "top": 0.0, "products": 0.11}, "top's_imaginary_wavenumber_with_the_rest_of_the_film_held_per_cm": 467, "bare_film": {"M's_neighbours_Å": "O 1.61, O 1.62, O 1.62, O 1.62", "X's_neighbours_Å": "Si 1.62, Si 1.62", "angles_at_X_from_M_degrees": [162], "distances_Å": {"M–X": 1.62}, "Bader_charges": {"M": 3.28, "X": -1.64}, "gap_at_Γ_eV": {"r²SCAN+rVV10": 5.35, "PBE0-D3(BJ)": 7.01}}, "before the top": {"distances_Å": {"M–X": 1.62, "M–Y": 3.01, "Y–H": 0.97, "X–H": 2.95}, "Bader_charges": {"M": 3.28, "X": -1.64, "Y": -1.26, "H": 0.62}, "Y's_neighbours_Å": "H 0.97, H 0.97", "gap_at_Γ_eV": {"r²SCAN+rVV10": 5.35, "PBE0-D3(BJ)": 7.02}}, "top": {"distances_Å": {"M–X": 1.91, "M–Y": 1.83, "Y–H": 1.33, "X–H": 1.11}, "Bader_charges": {"M": 3.26, "X": -1.55, "Y": -1.38, "H": 0.66}, "gap_at_Γ_eV": {"r²SCAN+rVV10": 5.33, "PBE0-D3(BJ)": 7.0}}, "products": {"distances_Å": {"M–X": 3.31, "M–Y": 1.61, "Y–H": 3.18, "X–H": 0.97}, "Bader_charges": {"M": 3.26, "X": -1.49, "Y": -1.5, "H": 0.68}, "Y's_neighbours_Å": "H 0.98, Si 1.61", "gap_at_Γ_eV": {"r²SCAN+rVV10": 5.35, "PBE0-D3(BJ)": 7.02}}, "atoms_about_M_at_the_top_Å": "Si(M) 0.00 0.00 0.00; O 0.33 1.53 0.47; O 0.47 -0.44 -1.52; O -1.63 0.15 -0.36; O(Y) 1.53 -0.69 0.73; O(X) -0.50 -1.04 1.53; H(H) 0.60 -1.19 1.54; H 2.05 -1.26 0.15; Si -1.45 -2.31 2.03; O -1.50 -3.36 0.83; O -2.93 -1.82 2.43; O -0.75 -2.93 3.33", "rates": {"25 °C": {"log10_prefactor_per_s": 13.5, "log10_rate_once_there_per_s": -8.8, "log10_rate_at_1_bar_per_s": -9.8, "its_range_over_the_methods": [-13.2, -8.8], "free_energy_of_reaction_eV": 0.12}, "400 °C": {"log10_prefactor_per_s": 12.5, "log10_rate_once_there_per_s": 2.6, "log10_rate_at_1_bar_per_s": -1.7, "its_range_over_the_methods": [-3.2, -1.3], "free_energy_of_reaction_eV": 0.74}, "900 °C": {"log10_prefactor_per_s": 12.1, "log10_rate_once_there_per_s": 6.5, "log10_rate_at_1_bar_per_s": 1.2, "its_range_over_the_methods": [0.4, 1.5], "free_energy_of_reaction_eV": 1.53}}}}, {"cell": 3, "atoms_M_and_X": [19, 49], "chosen_for": "being typical", "outcome": "The path has one saddle. With the rest of the film held, the reacting atoms have no unstable vibration at the top, so their softest stands in for it, and any rate is rougher. The products' lowest form is 0.44 eV under the path's own end.", "over_the_free_gas_and_the_bare_film_eV": {"before the top": {"r²SCAN+rVV10": -0.43, "r²SCAN": -0.29, "rev-vdW-DF2": -0.39, "PBE0-D3(BJ)": -0.4}, "top": {"r²SCAN+rVV10": 1.45, "r²SCAN": 1.63, "rev-vdW-DF2": 1.41, "PBE0-D3(BJ)": 1.56}, "products": {"r²SCAN+rVV10": 0.57, "r²SCAN": 0.77, "rev-vdW-DF2": 0.69, "PBE0-D3(BJ)": 0.67}}, "barrier_eV": {"r²SCAN+rVV10": 1.88, "r²SCAN": 1.92, "rev-vdW-DF2": 1.8, "PBE0-D3(BJ)": 1.96}, "r²SCAN+rVV10": {"zero-point_energies_to_add_eV": {"before the top": 0.06, "top": 0.08, "products": 0.11}, "bare_film": {"M's_neighbours_Å": "O 1.60, O 1.61, O 1.61, O 1.63", "X's_neighbours_Å": "Si 1.62, Si 1.63", "angles_at_X_from_M_degrees": [144], "distances_Å": {"M–X": 1.63}, "Bader_charges": {"M": 3.28, "X": -1.64}, "gap_at_Γ_eV": {"r²SCAN+rVV10": 5.35, "PBE0-D3(BJ)": 7.01}}, "before the top": {"distances_Å": {"M–X": 1.64, "M–Y": 3.84, "Y–H": 0.97, "X–H": 2.0}, "Bader_charges": {"M": 3.28, "X": -1.64, "Y": -1.24, "H": 0.62}, "Y's_neighbours_Å": "H 0.97, H 0.97", "gap_at_Γ_eV": {"r²SCAN+rVV10": 5.32, "PBE0-D3(BJ)": 7.03}}, "top": {"distances_Å": {"M–X": 1.96, "M–Y": 1.77, "Y–H": 1.53, "X–H": 1.01}, "Bader_charges": {"M": 3.26, "X": -1.53, "Y": -1.44, "H": 0.67}, "gap_at_Γ_eV": {"r²SCAN+rVV10": 5.24, "PBE0-D3(BJ)": 6.93}}, "products": {"distances_Å": {"M–X": 3.43, "M–Y": 1.63, "Y–H": 2.32, "X–H": 0.96}, "Bader_charges": {"M": 3.26, "X": -1.44, "Y": -1.49, "H": 0.63}, "Y's_neighbours_Å": "H 0.98, Si 1.63", "gap_at_Γ_eV": {"r²SCAN+rVV10": 5.33, "PBE0-D3(BJ)": 7.0}}, "atoms_about_M_at_the_top_Å": "Si(M) 0.00 0.00 0.00; O -0.70 0.77 1.24; O 1.26 0.83 -0.63; O -1.02 0.32 -1.28; O(Y) 1.07 -1.04 0.95; O(X) -0.80 -1.79 0.02; H(H) 0.01 -2.07 0.56; H 2.01 -0.97 0.74; H -1.32 -0.89 2.54; Si -1.45 -2.93 -1.00; O 3.55 -0.50 -0.38; O -0.92 -2.70 -2.49; O -3.04 -2.79 -0.86; O -0.87 -4.34 -0.43; H -1.30 -3.89 1.81; H 3.14 -3.19 0.98", "rates": {"25 °C": {"log10_prefactor_per_s": 10.8, "log10_rate_once_there_per_s": -20.9, "log10_rate_at_1_bar_per_s": -21.2, "its_range_over_the_methods": [-23.9, -20.3], "free_energy_of_reaction_eV": 1.13}, "400 °C": {"log10_prefactor_per_s": 10.5, "log10_rate_once_there_per_s": -3.6, "log10_rate_at_1_bar_per_s": -6.8, "its_range_over_the_methods": [-8.2, -6.5], "free_energy_of_reaction_eV": 1.74}, "900 °C": {"log10_prefactor_per_s": 10.4, "log10_rate_once_there_per_s": 2.3, "log10_rate_at_1_bar_per_s": -1.9, "its_range_over_the_methods": [-2.7, -1.7], "free_energy_of_reaction_eV": 2.5}}}}], "run_times": ["r²SCAN+rVV10 relaxation of the film alone, in VASP, 3 runs (128 atoms): 240 to 320 s each on 16 vCPUs (AMD EPYC, Intel Xeon).", "a search for the reaction's paths with the learned potential PET-MAD and D3(BJ), 3 runs (131 atoms): 3,806 to 5,984 s each on 8 vCPUs (AMD EPYC, Intel Xeon).", "r²SCAN+rVV10 search for the saddle and its two sides, in VASP, with the learned potential PET-MAD choosing the steps, 6 runs (131 atoms): 2,166 to 4,363 s each on 16 vCPUs (AMD EPYC, Intel Xeon).", "r²SCAN+rVV10 relaxation of the products, in VASP, with the learned potential PET-MAD choosing the steps, 6 runs (131 atoms): 165 to 1,309 s each on 16 vCPUs (AMD EPYC, Intel Xeon).", "single points in r²SCAN+rVV10, then rev-vdW-DF2, then r²SCAN, then PBE0-D3(BJ), in VASP, 22 runs (3 to 131 atoms): 158 to 2,111 s each on 16 vCPUs (AMD EPYC, Intel Xeon).", "r²SCAN+rVV10 vibrations of the reacting atoms, by finite differences, in VASP, 24 runs (128 to 131 atoms): 526 to 2,117 s each on 16 vCPUs (AMD EPYC, Intel Xeon).", "r²SCAN+rVV10 single points with no spin, opposed spins and as a triplet, in VASP, 12 runs (131 atoms): 501 to 1,686 s each on 16 vCPUs (AMD EPYC, Intel Xeon).", "r²SCAN+rVV10 relaxation of the film once the gas is taken out, in VASP, with the learned potential PET-MAD choosing the steps, 6 runs (128 atoms): 183 to 478 s each on 16 vCPUs (AMD EPYC, Intel Xeon).", "r²SCAN+rVV10 relaxation and vibrations of the free gas, in VASP (3 atoms): 507 s on 16 vCPUs (Intel Xeon)."]}